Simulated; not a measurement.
{"formula": "NiTi2O2(PO4)2", "space_group": "P2_1/c", "property": "electronic permittivity and Born charges", "method": {"name": "HSE06 perturbation theory, with the ions held, on the structure from r²SCAN+U (U = 2.4 eV on Ni and 1.4 eV on Ti), in its magnetic order", "program": "dft", "known_error": "In our tests of HSE06 on 15 magnetic insulators, beside four in which it gave no value or didn't finish, the electronic permittivity was typically 6% from the measured one, and no crystal's mean error was much over 10%, except in two compounds of Eu, whose values were 20 and 51% too high."}, "notes": ["The indices and the reflectance, at normal incidence, hold well below the gap and above the vibrations, and the polarisability is by Clausius and Mossotti's relation. A single permittivity is a mean over directions, and the single index and the reflectance follow from the mean electronic permittivity. The principal indices are listed lowest first, and the birefringence is their spread.", "Tensors have x along a and y in the plane of a and b, and a Born tensor is that of the atom at its site's listed position, with a row for each direction of the field. An element's sites are numbered in the structure's order.", "The structure's stability wasn't tested in HSE06.", "The remaining notes are on the crystal's structure and ground state.", "In our tests on oxides of divalent Mn or Ni, the gap in r²SCAN with a U was mostly too narrow, by up to 1.8 eV.", "r²SCAN+U can choose the wrong magnetic order, or give one to a crystal that really has none."], "caution": "Some of these results are doubtful; see the notes after them.", "structure": {"cell": {"a": 7.354, "b": 7.355, "c": 7.299, "beta": 119.21}, "sites": [["Ni", "2a", 0, 0, 0], ["Ti", "4e", 0.2641, 0.2229, 0.79], ["P", "4e", 0.246, 0.6252, 0.9947], ["O", "4e", 0.0589, 0.7456, 0.408], ["O", "4e", 0.2196, 0.0014, 0.3147], ["O", "4e", 0.2285, 0.1605, 0.0015], ["O", "4e", 0.2565, 0.511, 0.1751], ["O", "4e", 0.4433, 0.739, 0.0737]], "relaxed_in": "r²SCAN+U (U = 2.4 eV on Ni and 1.4 eV on Ti)", "starting_structure": "a calculated one from the Materials Project"}, "values": {"electronic_permittivity": 3.66, "refractive_index": 1.91, "principal_refractive_indices": [1.857, 1.86, 2.015], "birefringence": 0.158, "reflectance_below_the_gap": 0.098, "electronic_polarisability_Å3_per_formula_unit": 19.3, "electronic_permittivity_tensor": [[3.78, 0, -0.3], [0, 3.45, 0], [-0.3, 0, 3.74]], "born_charges_e": [{"site": "Ni", "mean": 2.24, "tensor": [[2.13, 0.27, 0.01], [0.18, 2.45, 0.3], [-0.24, -0.15, 2.13]]}, {"site": "Ti", "mean": 5.22, "tensor": [[5.6, 0.1, -0.93], [0.62, 4.44, 0.55], [-0.77, 0.28, 5.64]]}, {"site": "P", "mean": 4.58, "tensor": [[4.8, 0.45, 0.33], [0.3, 4.61, -0.32], [0.2, 0.11, 4.32]]}, {"site": "O1", "mean": -2.07, "tensor": [[-2.56, -0.69, -0.78], [-0.8, -2.06, -0.26], [-0.7, -0.16, -1.61]]}, {"site": "O2", "mean": -2.03, "tensor": [[-1.26, -0.38, 0.12], [-0.41, -2.48, 0.63], [0.22, 0.89, -2.35]]}, {"site": "O3", "mean": -2.4, "tensor": [[-2.59, -0.45, 1.89], [-0.46, -1.27, 0.12], [1.71, 0.15, -3.32]]}, {"site": "O4", "mean": -2.16, "tensor": [[-1.42, -0.85, 0.6], [-0.63, -2.83, 1.35], [0.51, 1.36, -2.23]]}, {"site": "O5", "mean": -2.26, "tensor": [[-3.64, -1.06, -1.23], [-1.22, -1.63, -0.52], [-1.05, -0.41, -1.52]]}]}, "ground_state": {"method": "r²SCAN+U", "program": "dft", "energy_above_hull_meV_per_atom": 0, "magnetic_order": "ferromagnetic", "kind_of_order_is_decided_in_this_method": false}, "notes_on_the_results": {"notes": ["The field's k-mesh was a little too coarse. So HSE06's response is corrected by half of the change that PBEsol+U shows from that mesh to a converged one, since HSE06's electronic permittivity changed by about that share in our tests. Uncorrected, the mean electronic permittivity is 3.62.", "The remaining notes are on the crystal's structure and ground state.", "The magnetic order is undecided, since the lowest states are too close to rank with confidence."]}, "run_times": {"this_property": ["HSE06 single point (30 atoms, 8 k-points, spin-polarised): 40 s on 16 vCPUs (AMD EPYC).", "HSE06 DFPT permittivity and Born charges with their ground state (30 atoms, 8 k-points, spin-polarised): 31 min on 16 vCPUs (AMD EPYC).", "PBEsol+U single point (30 atoms, 36 k-points, spin-polarised): 40 s on 4 vCPUs (AMD EPYC).", "PBEsol+U single point (30 atoms, 5×5×5 k-mesh, spin-polarised): 24 s on 16 vCPUs (AMD EPYC).", "PBEsol+U single point with band energies, 3 runs (30 atoms, 5×5×5 k-mesh, spin-polarised): from 29 s (bands at 25 k-points) to 41 s (bands at 76 k-points) on 16 vCPUs (AMD EPYC), summing to 1.7 min.", "PBEsol+U DFPT permittivity and Born charges with their ground state, 2 runs (30 atoms, spin-polarised): 88 s (8 k-points) and 4.9 min (36 k-points, 4×4×4 k-mesh for the field's response in a reduced basis) on 16 vCPUs (AMD EPYC).", "Together these used 11 vCPU-hours."]}}